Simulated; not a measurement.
{"formula": "InRuSbO6", "space_group": "P4_2nm", "property": "refractive index and optical absorption", "method": {"name": "r²SCAN by independent particles, moved to HSE06's gap, without excitons, local fields, phonons or spin–orbit coupling", "program": "dft", "known_error": "We have no test on magnets, and in our tests on 54 other crystals with direct gaps over 1.2 eV, it missed the refractive index measured below the gap by 3% on average."}, "notes": ["Spin–orbit coupling, which is left out, may change the gap and this spectrum.", "The onsets share the error of HSE06's gap. In our one test on a magnet of a 4d or 5d metal HSE06's gap was about 2 eV wider than the measured one, and in 44 magnetic insulators of 3d metals it missed by 0.7 eV on average.", "The remaining notes are on the crystal's structure and ground state.", "The magnetic orders were compared without spin–orbit coupling, which is strong on Ru, and can change which is lowest.", "r²SCAN can choose the wrong magnetic order, or give one to a crystal that really has none."], "caution": "Some of these results are doubtful; see the notes after them.", "values": {"refractive_index_at_long_wavelengths": 2.26, "electronic_permittivity": 5.12, "refractive_index_at_589_nm": 2.38, "refractive_index_at_589_nm_by_polarisation": {"across c": 2.31, "along c": 2.52}, "birefringence_at_long_wavelengths": 0.178, "birefringence_at_589_nm": 0.213, "abbe_number": null, "onset_of_direct_absorption_at_1_per_μm_eV": 2.53, "onset_above_band_gap_eV": 0.19, "onset_of_direct_absorption_at_10_per_μm_eV": 3.31, "direct_absorption_at_589_nm_per_μm": 0, "efficiency_of_an_ideal_solar_cell_0.5_μm_thick_by_direct_absorption_percent": 9.7}, "structure": {"cell": {"a": 4.69, "c": 9.576}, "sites": [["In", "2a", 0, 0, 0], ["Ru", "2a", 0, 0, 0.3346], ["Sb", "2a", 0, 0, 0.6672], ["O", "4c", 0.1827, 0.1827, 0.499], ["O", "4c", 0.1999, 0.1999, 0.1738], ["O", "4c", 0.2029, 0.2029, 0.8236]], "relaxed_in": "r²SCAN", "starting_structure": "a calculated one from the Alexandria database"}, "ground_state": {"method": "r²SCAN", "program": "dft", "energy_above_hull_meV_per_atom": 45, "magnetic_order": "antiferromagnetic"}, "notes_on_the_results": {"notes": ["Every transition is moved up by 1.49 eV, which makes the least direct gap 2.41 eV, as in HSE06. The band gap in HSE06 is 2.34 eV, and without phonons nothing is absorbed between the two.", "The transition across r²SCAN's least direct gap is forbidden or nearly so: its Kane energy 2|p|²/m is under 0.01 eV. No transition at that point up to 3.0 eV higher has a mean Kane energy of 1 eV.", "Some polarisation reaches 1 per μm at 2.48 eV, and at 2.88 eV all of them do, a spread of 0.39 eV. By axis, it is first reached at 2.88 eV across c and 2.48 eV along c. In between, the strongest absorption falls back to 1.4 per μm, at 2.87 eV.", "Up to 9 eV, the mean ε₂, smoothed by 0.1 eV, has peaks of 1.7 at 3.4 eV, 5.5 at 4.7 eV and 5.2 at 7.7 eV.", "The mean index rises by 0.1264 from 656 to 486 nm, for an Abbe number of 10.9, which doesn't count, since the crystal absorbs at or near those wavelengths.", "Sunlight (AM1.5G) offers 8.4 mA/cm² above the band gap of 2.34 eV, of which a film 500 nm thick on a mirror, with no reflection at its front, absorbs 5.2 by direct transitions. With only the radiative loss of a perfect absorber with that gap, a film's efficiency would be 9.7%. That is as uncertain as the absorption near the edge.", "The shift exceeds the gap that it corrects, so the strength of the absorption near the edge is uncertain. Where that absorption is strong, the index is uncertain too, even at long wavelengths. In a magnet one shift for all transitions is crude, and those within an ion's own shell, which colour many such crystals, are missing. If p, d or f levels of Sb form a band edge, spin–orbit coupling mixes them, which can brighten a weak or forbidden transition, though not one that parity forbids, and can shrink the spread between polarisations.", "The remaining notes are on the crystal's structure and ground state.", "Without a U, the gap in r²SCAN of a compound with moments on an open d shell can be several times too narrow."]}, "run_times": {"this_property": ["HSE06 single point with band energies (36 atoms, 32 k-points, bands at 6 k-points, spin-polarised): 88 s on 32 vCPUs (AMD EPYC).", "r²SCAN single point with independent-particle optics (36 atoms, 100 k-points, 50-point k-mesh for the optics, 276 bands, k·p interpolation between the k-points, spin-polarised): 1.7 min on 16 vCPUs (AMD EPYC).", "r²SCAN single point with independent-particle optics (36 atoms, 100 k-points, 1 k-point for the optics, 65 empty bands, spin-polarised): 50 s on 16 vCPUs (AMD EPYC).", "Together these used 88 vCPU-minutes."]}}